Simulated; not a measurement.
{"formula": "Tl2PdF4", "space_group": "C2/m", "property": "Bader charges", "method": {"name": "r²SCAN, with Bader's analysis of the density", "program": "our DFT code", "known_error": "In our tests on over 100 crystals, our DFT code's and VASP's mean charges of an element differed by 0.01 e in the median, and by about 0.3 e at most, in perchlorates, where our DFT code's match a calculation with all the electrons."}, "notes": ["A Bader charge is not an oxidation state: in a salt it's usually smaller, and in an alloy it also counts how the atoms share the space.", "Our own script averages the atoms' charges, and gives any maximum of the density on a bond between two like atoms of a non-metal or metalloid to those atoms.", "The values leave out spin–orbit coupling.", "The remaining notes are on the crystal's structure and ground state.", "In our tests on compounds of Rh, Ir, Pd, Pt or Au with oxygen or a halogen, the gap in r²SCAN was typically 30 to 50% narrower than HSE06's, which may itself be too wide."], "values": {"mean_charges_e": {"Tl": 0.88, "Pd": 1.06, "F": -0.7}, "mean_basin_volumes_Å3": {"Tl": 27.9, "Pd": 20.7, "F": 14.2}}, "structure": {"cell": {"a": 9.812, "b": 6.047, "c": 4.506, "beta": 85.52}, "sites": [["Tl", "4i", 0.3413, 0, 0.296], ["Pd", "2a", 0, 0, 0], ["F", "8j", 0.1043, 0.2337, 0.1879]], "relaxed_in": "r²SCAN", "starting_structure": "a calculated one, made by putting other elements into a structure from the Materials Project or the Crystallography Open Database and relaxing it with the learned potential PET-OMat"}, "ground_state": {"method": "r²SCAN", "program": "our DFT code", "energy_above_hull_meV_per_atom": 20, "magnetic_order": "none"}, "run_times": {"this_property": ["Our DFT code, r²SCAN single point with Bader charges (7 atoms, 288 k-points): 14 s on 4 vCPUs (Intel Xeon)."]}}